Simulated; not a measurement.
{"series": "Knocking Hf, kicked with all its shared ligands, off bare amorphous HfO₂, along the normal, after a modification (added HF)", "what_changes": "the coverage, and with it the site", "about": "These values are gathered from the members' own records, and the series may have further members that aren't given here. A pair of members is compared in the methods that have both. The methods disagree on it if two put it in opposite orders, each by more than any stated margin, and it's otherwise too close to tell if one is within that margin. Signs are counted likewise. A percentage is null where the mean size is within the margin. Agreement between methods doesn't show that they're right.", "quantities": [{"quantity": "the least kick that takes it off, in eV", "methods_and_checks": ["Molecular dynamics in r²SCAN in VASP, on few k-points, with each threshold found to within 3%. Where surfaces are compared, each has one site, chosen for its few bonds to the host, and beside a foreign atom if any is. It needn't be the easiest site. A group's atoms all get the same velocity, and the threshold for a recoil of just one of them could be quite different. A sample was searched again in other functionals. Three thresholds in r²SCAN were checked against electron-beam damage. A threshold's largest part is the energy to free an atom, which was checked by 24 elements' cohesive energies, without zero-point or spin–orbit terms. In r²SCAN those are a mean of 0.36 eV (6%) off, and the differences between elements 0.51 eV (25%), of which 94% have the right sign. The three thresholds meet the marks that were set beforehand, and those differences miss theirs, of 20%. Neither check has a surface of this sort, so it's unchecked."], "members": [{"member": "3 in the cell, or 2.5 per nm²: HfF₃ from atom 63, with 5 bonds to Hf and O", "note": "After a weaker kick it comes back while moving fast sideways, and might then bounce off.", "r²SCAN": 16.5}, {"member": "6 in the cell, or 5.0 per nm²: HfF₃ from atom 84, with 6 bonds to Hf and O", "note": "HfF₃(OH) leaves. Its own record lists doubts.", "r²SCAN": 14.4}, {"member": "9 in the cell, or 7.5 per nm²: HfF₃(OH₂) from atom 82, with 4 bonds to F, Hf and O", "note": "HfF₃(OH) leaves. Its own record lists doubts.", "r²SCAN": 8.18}]}, {"quantity": "the frozen removal energy, in eV", "methods_and_checks": ["In VASP, on few k-points. The energy to take the kicked atoms far away with every atom frozen, theirs and the slab's, as single points on the r²SCAN structure. The slab and the free atoms are each neutral, and each the lowest that a few starting spins led to. The other methods start from r²SCAN's electronic states, and only rVV10 has long-range dispersion. Nothing relaxes, so it's more than a desorption energy. It can't be measured."], "members": [{"member": "3 in the cell, or 2.5 per nm²: HfF₃ from atom 63, with 5 bonds to Hf and O", "r²SCAN": 13.39, "r²SCAN+rVV10": 13.78, "PBEsol": 12.94, "RPBE": 11.01, "HSE06": 13.27}, {"member": "6 in the cell, or 5.0 per nm²: HfF₃ from atom 84, with 6 bonds to Hf and O", "note": "Its own record lists doubts.", "r²SCAN": 12.16, "r²SCAN+rVV10": 12.7, "PBEsol": 11.63, "RPBE": 9.14, "HSE06": 11.94}, {"member": "9 in the cell, or 7.5 per nm²: HfF₃(OH₂) from atom 82, with 4 bonds to F, Hf and O", "note": "Its own record lists doubts.", "r²SCAN": 10.83, "r²SCAN+rVV10": 11.22, "PBEsol": 10.47, "RPBE": 8.65, "HSE06": 10.58}], "agreement": {"margin": 0.1, "all methods": {"on_each_member's_sign": {"agree": 3, "disagree": 0}, "on_each_pair's_order": {"agree": 3, "disagree": 0}}, "r²SCAN+rVV10 against r²SCAN": {"on_each_member's_sign": {"agree": 3, "disagree": 0}, "on_each_pair's_order": {"agree": 3, "disagree": 0}, "mean_difference": 0.44, "mean_absolute_difference_as_percent_of_the_mean_size": 3.6, "mean_absolute_difference_in_changes_between_members_as_percent_of_their_mean_size": 5.9}, "PBEsol against r²SCAN": {"on_each_member's_sign": {"agree": 3, "disagree": 0}, "on_each_pair's_order": {"agree": 3, "disagree": 0}, "mean_difference": -0.447, "mean_absolute_difference_as_percent_of_the_mean_size": 3.7, "mean_absolute_difference_in_changes_between_members_as_percent_of_their_mean_size": 6.6}, "RPBE against r²SCAN": {"on_each_member's_sign": {"agree": 3, "disagree": 0}, "on_each_pair's_order": {"agree": 3, "disagree": 0}, "mean_difference": -2.53, "mean_absolute_difference_as_percent_of_the_mean_size": 20.8, "mean_absolute_difference_in_changes_between_members_as_percent_of_their_mean_size": 32.8}, "HSE06 against r²SCAN": {"on_each_member's_sign": {"agree": 3, "disagree": 0}, "on_each_pair's_order": {"agree": 3, "disagree": 0}, "mean_difference": -0.197, "mean_absolute_difference_as_percent_of_the_mean_size": 1.6, "mean_absolute_difference_in_changes_between_members_as_percent_of_their_mean_size": 5.1}}}]}